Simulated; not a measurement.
{"film": "amorphous InGaZnO₄ of low density (4.75 g/cm³)", "defect": "one added O", "series": "Added O atoms in amorphous InGaZnO₄ of low density (4.75 g/cm³), from site to site", "method": "Plane-wave PAW DFT in our DFT code, at the one k-point (¼, ¼, ¼) and at the film's own fixed lattice. r²SCAN found the structures, with the middle of a smooth cutoff at 330 eV in the searches and then at 540 eV. HSE06, DD-PBE0 and HISS are single points at those structures, at 510 eV. DD-PBE0 has 1/ε∞ = 0.337 of exact exchange, by the film's calculated ε∞, and HISS is a double range-separated hybrid. An even number of electrons was relaxed without spin, and then tested for a lower magnetic state in r²SCAN, but in the hybrids only at a peroxide's saddles with a narrow gap. \"HSE06, relaxed\" is no single point, but has each structure converged again in HSE06. At each charge DFT relaxed starting structures about the site. Where a first round of those gave a form of the wanted sort, with an even number of electrons, a learned potential proposed more. The lowest form of that sort was taken, which needn't be the lowest in the cell. Where hops were searched, it then settled, step by step, into any lower minimum that it reaches with its charge kept, either over less than 0.2 eV or, if that minimum is no hop away, by a way no higher than its lowest hop. The film wasn't annealed about it. At −2 the added O is an oxide ion like the rest, and is taken to be the one that is left over when all O are matched to the perfect film's sites by the least movement. At 0 two O are bonded, as a peroxide. The first starts lay within about 3.5 Å of the chosen O, and were followed wherever they relaxed to. The charge −1, which has one hole within 4.2 Å of the added O, was searched from their forms. A single hole counts as trapped if two atoms have at least 0.45 of its spin in r²SCAN, by Hirshfeld's moments. r²SCAN tends to spread a hole, and to distort the film too little about it. It may find none where a hybrid would, and the hybrids' single points may bind one too weakly. That, or a missed form, would make the correlation energy U too low. So a hole was also relaxed in HSE06 directly, with the metals pushed back from one O near the defect, and the spin set there. It began from r²SCAN's lowest minimum, or from the form with no hole, and r²SCAN's starts may include its result. In \"HSE06, relaxed\", levels and comparisons between sites take the lower of the two forms, unless that hole went over 4.2 Å away. Where it's over 0.1 eV the lower, those comparisons leave out the other methods' values that involve this charge, as a film's means always do. They leave out those values in every method where HSE06's hole didn't stay at the defect, and r²SCAN's lies over 0.2 eV above one that spread or went elsewhere. A formation energy has the Fermi level at the same method's conduction edge, counts O from ½O₂ at rest, and has Kumagai and Oba's correction for a charge's images. A level (q/q′) is the Fermi level at which those charges' lowest forms tie. Unless they say otherwise, levels are counted from the same method's conduction edge in the perfect cell, with its atoms at rest, so a positive one is in the band. The valence edge is that cell's highest filled level, and a level under it means that the holes would rather be in the band. Two charges' forms may lie at different places, and what is calculated from both then includes the energy of that move. The edges are from a 2×2×2 mesh through Γ. Electrons that spread over more than a quarter of the atoms are the band's, and give no value. Atoms' charges and spins, lengths and harmonic wavenumbers are r²SCAN's, the last with all but the defect's own atoms held. A free energy adds the ideal gases, those atoms' modes and an O₂'s spin states, less the chosen O's three modes for each O of the film that those atoms include or replace, and no other change in the film's vibrations or edges. To see whether the glass itself had relaxed, each of r²SCAN's forms was undone and relaxed, which can miss a gain. A form one hop away wasn't, and may include one. It's the end of a hop that was recorded, and others may end lower. In, Ga and Zn count as bonded to O, F or N within 2.65, 2.35 and 2.5 Å, and to Cl within 0.35 more. Two anions are bonded within 2.1 Å, or 2.3 with Cl. A metal's count of O leaves out an added O₂. Its bond to O is broken or made if it passes that length by 0.15 Å on both sides. Coordinates are in Å from the middle of the defect's anions, or from the O that has most of a lone hole, as are a form's distances to the chosen site and to other forms. The film's change leaves out any atom that is added or taken out, with its bonds.", "film's_making": "The film is modelled by 8 cubic, periodic and stoichiometric cells of 168 atoms, with no surface and no hydrogen of their own. A learned potential cooled each from a melt, at 10 K/ps from 1,900 to 700 K, in a swollen box that it then released, which left it less dense, with wider voids. r²SCAN relaxed the cells to zero pressure, though a cube keeps a shear stress of about 1 GPa, and aged them: it put a vacancy (neutral, and +2) or a proton at each O, or a hydride beside each metal atom, relaxed, undid that and relaxed again, and kept any form that was over 0.04 eV lower with no O–O or metal–metal bond. A wider search can still find lower ones. A sputtered or ALD film isn't made so, and its structure may differ.", "known_errors": "At 30 sites of ten such defects in three compositions, r²SCAN's search was repeated with up to twice the starts and other random shakes. Of their 55 forms, 51 kept their energy within 0.05 eV. The other four differed by 0.3 to 0.5 eV (20 to 35% of r²SCAN's mean gap), two each way, so a search can miss a lower form. In cells four times as large, relaxed again in r²SCAN at the lower cutoff and with no new search, 55 formation energies moved by 0.13 eV, and 39 levels by 0.12 (root mean squares; both about 9% of that gap). Those of charged added O, of two holes and of two trapped electrons moved by up to 0.5. At the same structures, 16 r²SCAN levels differed in VASP by 0.04 eV, and 47 formation energies by 0.08 (root mean squares; 3 and 6% of that gap). From each method's conduction edge, 27 two-electron levels of added O, and of N, F or Cl in an O's place, lay on average 0.60 eV higher in r²SCAN than in the RPA with G₀W₀'s edge, and 0.42 higher in HSE06 (20 and 14% of G₀W₀'s gap). DD-PBE0's and HISS's differed from the RPA's by 2 and 4% of it (root mean squares).", "lab_check": "No energy or level of this defect in an amorphous film was compared with a measurement, so those and their trends with composition are unchecked. We found no sound measured energy of a peroxide of In, Ga or Zn. In crystals, the enthalpies of making Li₂O₂, SrO₂ and BaO₂ from their metals' oxides and O₂ were compared with measured ones, at 298 K and with r²SCAN's harmonic modes. HSE06's were too high by 0.29 eV for each added O (a root mean square; 49% of their size), which misses our bar of 0.2 eV, DD-PBE0's by 49%, HISS's by 41% and r²SCAN's by 27%. HSE06's changes between metals were off by 17% of the measured changes, within our bar of 50%. HSE06's gap of amorphous InGaZnO₄ is 21% under measured ones, and DD-PBE0's and HISS's are 8 to 9% over.", "cell": {"atoms": "In24 Ga24 Zn24 O96", "side_Å": 13.71, "film's_density_g/cm³": 4.75}, "site": "cell 4, site 166, an O that was chosen at random, apart from its cell's others", "cell's_gap_eV": {"r²SCAN": 1.08, "HSE06": 2.24, "DD-PBE0": 3.78, "HISS": 3.04, "HSE06, relaxed": 2.31}, "calculated_static_permittivity_in_the_correction": 8.0, "charges": [{"charge": "0", "starting_structures": "48", "it_is": "a peroxide ion", "bonds": ["O–O at 1.479 Å"], "its_anions": [{"atom": "O", "its_metals_(and_how_many_O_each_has)": "Ga at 1.91 Å (4 O), In at 2.21 Å (5 O)", "Bader_charge_e": -0.73}, {"atom": "O", "its_metals_(and_how_many_O_each_has)": "Zn at 2.06 Å (4 O), In at 2.22 Å (5 O)", "Bader_charge_e": -0.69}], "from_the_chosen_site_Å": 3.2, "film's_change": {"furthest_move": "O by 1.02 Å", "move_over_0.5_Å": "4 O and 1 Zn", "bonds_broken": "2 Zn–O", "bonds_made": "1 In–O and 2 Zn–O"}, "atoms_within_3.5_Å_xyz": "O 0.60 -0.11 0.42; O -0.60 0.11 -0.42; Ga 0.62 -1.94 1.00; In 1.98 1.43 -0.35; Zn -2.31 0.69 0.56; In -1.70 -1.58 -1.34; O -0.06 -2.69 -0.56; O 0.57 2.96 -0.22; O -0.38 -2.10 2.53; O -3.23 -0.84 -0.18; O -2.23 0.92 2.40; O -2.51 2.25 -0.58; O 3.29 0.52 0.87", "its_own_atoms'_wavenumbers_cm⁻¹": [889, 545, 381, 318, 240, 199], "formation_energy_eV": {"r²SCAN": 0.71, "HSE06": 0.83, "DD-PBE0": 0.79, "HISS": 0.74, "HSE06, relaxed": 0.82}, "to_add_for_a_free_energy_eV": {"against": "0.2 bar of O₂"}}, {"charge": "−1", "starting_structures": "9, of which 7 spread the hole over many atoms", "its_anions": [{"atom": "O", "its_metals_(and_how_many_O_each_has)": "Zn at 1.99 Å (4 O), Zn at 2.09 Å (4 O), In at 2.16 Å (5 O)", "Bader_charge_e": -1.07, "spin": 0.39}], "atoms_with_at_least_0.1_of_the_hole's_spin": [{"atom": "O", "its_metals_(and_how_many_O_each_has)": "Zn at 1.94 Å (4 O), Zn at 2.04 Å (4 O), In at 2.12 Å (5 O)", "Bader_charge_e": -1.02, "spin": 0.47, "is_the_defect's_own_atom": false}, {"atom": "O", "its_metals_(and_how_many_O_each_has)": "Zn at 1.99 Å (4 O), Zn at 2.09 Å (4 O), In at 2.16 Å (5 O)", "Bader_charge_e": -1.07, "spin": 0.39, "from_the_first_Å": 2.43, "is_the_defect's_own_atom": true}], "from_the_chosen_site_Å": 5.1, "film's_change": {"furthest_move": "Zn by 1.15 Å", "move_over_0.5_Å": "1 Zn, 1 Ga and 1 O", "bonds_broken": "1 Ga–O and 1 Zn–O", "bonds_made": "1 Ga–O"}, "atoms_within_3.5_Å_xyz": "O 0.00 0.00 0.00; Zn 0.11 -0.61 1.89; Zn -1.46 1.46 -0.31; In 1.47 1.03 -1.20; O 0.22 2.41 -0.21; O -1.46 -1.72 1.37; In -1.30 -2.32 -0.60; O 0.51 0.50 -2.98; O 3.28 0.30 -0.41; O 0.51 -3.32 -0.37; O 0.14 0.74 3.33; O -3.06 1.38 0.71; O -2.31 1.41 -2.12", "formation_energy_eV": {"r²SCAN": -0.34, "HSE06": -0.06, "DD-PBE0": -0.63, "HISS": -0.38, "HSE06, relaxed": -0.11}, "of_which_the_images'_correction_in_r²SCAN_eV": 0.17, "the_hole_as_it_relaxed_in_HSE06_directly,_with_that_method's_lengths_and_spins": {"its_anions": [{"atom": "O", "its_metals_(and_how_many_O_each_has)": "Zn at 1.99 Å (4 O), Zn at 2.10 Å (4 O), In at 2.14 Å (5 O)", "spin": 0.44}], "atoms_with_at_least_0.1_of_the_hole's_spin": [{"atom": "O", "its_metals_(and_how_many_O_each_has)": "Zn at 1.95 Å (4 O), Zn at 2.07 Å (4 O), In at 2.12 Å (5 O)", "spin": 0.5, "is_the_defect's_own_atom": false}, {"atom": "O", "its_metals_(and_how_many_O_each_has)": "Zn at 1.99 Å (4 O), Zn at 2.10 Å (4 O), In at 2.14 Å (5 O)", "spin": 0.44, "from_the_first_Å": 2.34, "is_the_defect's_own_atom": true}], "from_the_chosen_site_Å": 4.98, "from_the_other_charges'_forms_Å": {"0": 4.3, "−2": 0.4}, "film's_change": {"furthest_move": "Zn by 1.16 Å", "move_over_0.5_Å": "1 Zn, 1 Ga and 1 O", "bonds_broken": "1 Ga–O and 1 Zn–O", "bonds_made": "1 Ga–O"}, "formation_energy_eV": {"HSE06, relaxed": -0.11}}}, {"charge": "−2", "starting_structures": "39", "it_is": "an oxide ion", "its_anions": [{"atom": "O", "its_metals_(and_how_many_O_each_has)": "Zn at 2.01 Å (4 O), In at 2.16 Å (5 O), Zn at 2.17 Å (4 O), In at 2.26 Å (6 O)", "Bader_charge_e": -1.28}], "from_the_chosen_site_Å": 5.32, "film's_change": {"furthest_move": "Zn by 1.14 Å", "move_over_0.5_Å": "1 Zn, 1 Ga and 2 O", "bonds_broken": "1 Ga–O and 1 Zn–O", "bonds_made": "1 Ga–O and 1 Zn–O"}, "atoms_within_3.5_Å_xyz": "O 0.00 0.00 0.00; Zn 0.18 -0.46 1.94; In 1.47 1.18 -1.06; Zn -1.32 1.71 -0.23; In -1.07 -1.93 -0.49; O -1.36 -1.64 1.55; O 0.30 2.76 -0.35; O 0.62 0.70 -2.92; O 0.66 -3.11 -0.29; O 3.32 0.48 -0.29; O -2.92 1.60 0.80; O -2.23 1.64 -2.04; O -3.03 -1.04 -1.32", "its_own_atoms'_wavenumbers_cm⁻¹": [529, 361, 298], "formation_energy_eV": {"r²SCAN": -1.29, "HSE06": -1.38, "DD-PBE0": -2.61, "HISS": -2.13, "HSE06, relaxed": -1.44}, "of_which_the_images'_correction_in_r²SCAN_eV": 0.65, "to_add_for_a_free_energy_eV": {"against": "0.2 bar of O₂", "100 °C": 0.38}}], "between_the_charges'_forms_in_r²SCAN_Å": {"0 and −1": 4.4, "0 and −2": 4.6, "−1 and −2": 0.3}, "levels_from_the_conduction_edge_eV": {"(0/−2)": {"r²SCAN": -1.0, "HSE06": -1.11, "DD-PBE0": -1.7, "HISS": -1.43, "HSE06, relaxed": -1.13}, "(0/−1)": {"r²SCAN": -1.05, "HSE06": -0.89, "DD-PBE0": -1.42, "HISS": -1.12, "HSE06, relaxed": -0.93}, "(−1/−2)": {"r²SCAN": -0.95, "HSE06": -1.32, "DD-PBE0": -1.98, "HISS": -1.75, "HSE06, relaxed": -1.33}}, "those_levels_over_the_valence_edge_eV": {"(0/−2)": {"r²SCAN": 0.08, "HSE06": 1.13, "DD-PBE0": 2.08, "HISS": 1.61, "HSE06, relaxed": 1.18}, "(0/−1)": {"r²SCAN": 0.03, "HSE06": 1.35, "DD-PBE0": 2.36, "HISS": 1.93, "HSE06, relaxed": 1.38}, "(−1/−2)": {"r²SCAN": 0.13, "HSE06": 0.92, "DD-PBE0": 1.8, "HISS": 1.3, "HSE06, relaxed": 0.98}}, "correlation_energy_U,_the_second_electron's_level_less_the_first's_eV": {"r²SCAN": 0.09, "HSE06": -0.43, "DD-PBE0": -0.55, "HISS": -0.63, "HSE06, relaxed": -0.4}, "stablest_of_these_charges_at_the_conduction_edge,_before_any_hop": {"r²SCAN": "−2", "HSE06": "−2", "DD-PBE0": "−2", "HISS": "−2", "HSE06, relaxed": "−2"}, "those_methods_agree_on_it": true, "notes": ["At charge −1, r²SCAN's search also reached a form that is 0.15 eV lower, but isn't counted, as it spreads its hole over many atoms."], "note_on_the_runs": "A run of rough relaxations has up to four, with the time of all and the steps of the longest.", "run_times": ["rough r²SCAN relaxations of a search, in our DFT code, 38 runs (168 to 169 atoms): 205 to 1,951 s each on 4 vCPUs (AMD EPYC, Intel Xeon).", "relaxations with a learned potential, and not DFT, 2 runs (169 atoms): 7 to 10 s each on one shared H100.", "r²SCAN relaxation and single point, in our DFT code, 4 runs (169 atoms): 554 to 1,743 s each on 8 vCPUs (Intel Xeon).", "single points in HSE06, DD-PBE0, HISS, with the search for lower states, in our DFT code, 5 runs (168 to 169 atoms): 44 to 213 s each on one H100.", "HSE06 relaxation and single point, in our DFT code, 6 runs (168 to 169 atoms): 25 to 86 s each on one H100.", "r²SCAN force constants by finite differences, in our DFT code, 3 runs (168 to 169 atoms): 276 to 1,311 s each on 8 vCPUs (AMD EPYC, Intel Xeon).", "the molecule O₂ in each method, in our DFT code (2 atoms): 75 s on one H200.", "rough r²SCAN relaxations of a search, in our DFT code (168 atoms): 8 s on one H200.", "r²SCAN relaxation and single point, in our DFT code (168 atoms): 14 s on one H200.", "single points in r²SCAN, HSE06, DD-PBE0, HISS, with the search for lower states, in our DFT code (168 atoms): 135 s on one H200.", "single points in HSE06, with the search for lower states, in our DFT code (168 atoms): 42 s on one H200."]}